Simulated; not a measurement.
{"formula": "BaMoCl6", "space_group": "R-3", "property": "electric field gradients and quadrupole couplings", "method": {"name": "r²SCAN+U+rVV10 (U = 2.7 eV on Mo)", "program": "dft", "known_error": "In our tests on 74 crystals, none a known magnet or with a U, 83 quadrupole couplings lay typically 10% from the measured ones, but small ones can be far off, and in four salts with nearly degenerate d orbitals Fe's Mössbauer splittings were mostly 1.6 to 3 times too large."}, "notes": ["The gradients are for atoms at rest. Vzz is the tensor's principal value of largest size. A coupling is the size of eQVzz/h, for the isotope's tabulated quadrupole moment Q (Stone, IAEA, INDC(NDS)-0833, 2021).", "The gradients are those of the magnetic state, whose order, uneven filling of the orbitals or slight distortion can give a site a gradient or an asymmetry that the structure's symmetry forbids. Where it makes a site's atoms differ, the largest is given. An NQR line leaves out the hyperfine field of that order, which would split it.", "The remaining notes are on the crystal's structure and ground state.", "r²SCAN+U+rVV10 can choose the wrong magnetic order, or give one to a crystal that really has none."], "caution": "The crystal's structure or ground state is in some doubt; see the notes after the results.", "values": {"sites": {"Ba": {"Vzz_1e21_V_per_m2": 2.12, "asymmetry": 0.0, "isotope": "137Ba", "quadrupole_coupling_size_MHz": 12.1, "highest_NQR_line_MHz": 6.05}, "Mo": {"Vzz_1e21_V_per_m2": 15.2, "asymmetry": 0.0, "isotope": "95Mo", "quadrupole_coupling_size_MHz": 8.09, "highest_NQR_line_MHz": 2.43}, "Cl": {"Vzz_1e21_V_per_m2": 11.8, "asymmetry": 0.14, "Vzz_axis": "towards a neighbouring Mo", "isotope": "35Cl", "quadrupole_coupling_size_MHz": 23.4, "highest_NQR_line_MHz": 11.7}}}, "structure": {"cell": {"a": 6.554, "c": 18.156}, "sites": [["Ba", "3a", 0, 0, 0], ["Mo", "3b", 0, 0, 0.5], ["Cl", "18f", 0.0067, 0.4055, 0.091]], "relaxed_in": "r²SCAN+U+rVV10 (U = 2.7 eV on Mo)", "starting_structure": "a calculated one from the Alexandria database"}, "ground_state": {"method": "r²SCAN+U+rVV10", "program": "dft", "energy_above_hull_meV_per_atom": 48, "magnetic_order": "ferromagnetic"}, "notes_on_the_results": {"notes": ["Among the atoms of Cl, Vzz lies along 3 different directions.", "By Löwdin's projections, Cl's p orbital along the axis of Vzz holds 1.67 electrons, and the two across it 1.87 each on average. These counts move charge from anions to cations, so they compare only between sites with like neighbours, and to about 0.03 electron. In our tests an imbalance of under 0.2 electron followed the gradient poorly.", "The remaining notes are on the crystal's structure and ground state.", "The electrons with a U may settle in several states, and this is the lowest that a search found in this cell.", "The gap in r²SCAN+U+rVV10 may be too narrow, but a U on Mo or W can also open a gap in a crystal that is really a metal."]}, "run_times": {"this_property": ["r²SCAN+U+rVV10 single point with electric field gradients (8 atoms, 200 k-points, spin-polarised): 19 s on 16 vCPUs (Intel Xeon).", "r²SCAN+U+rVV10 single point (8 atoms, 200 k-points, spin-polarised): 21 s on 16 vCPUs (Intel Xeon).", "Together these used 11 vCPU-minutes."]}}